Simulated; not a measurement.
{"formula": "BaAgGe", "space_group": "Imm2", "property": "optical response and colour of a metal", "method": {"name": "r²SCAN", "program": "dft", "known_error": "In our tests on 21 metals, its reflectance near 633 nm missed the measured one by 4 percentage points in the median, but by 19 to 28 in copper, TiN and AuAl₂, and in an earlier test by 38 in VN."}, "notes": ["The spectrum is that of independent particles, without local fields or spin–orbit coupling. The free electrons' damping isn't calculated, but taken as 0.1 eV. The transitions between bands are smeared by 0.1 eV, and their lifetimes, which would smooth peaks and dips, are left out.", "A reflectance is a flat surface's at normal incidence, and the colour is that of its mirror reflection in daylight. They and ε are means over polarisations. The film is free-standing and has that mean ε, and the sunlight is AM1.5G. The sphere is far smaller than the wavelength, and a value for a range is a mean over photon energy. The dip is the lowest clear local minimum from 390 to 750 nm, and its place is only rough.", "r²SCAN puts the filled d bands of Ag too high, so any transitions from them begin too low, in a true metal by some tenths of an eV.", "The lowest plasmon is taken as the first energy at which ε₁ rises through zero with an ε₂ under 2, or under 5 if that zero is sharp. The strongest peak of energy loss can lie far higher. Over 8 eV ε₁ often grazes zero, so the plasmon can be many eV wide, and another zero could have counted. Its energy hasn't been tested against measurement."], "values": {"unscreened_plasma_energy_of_free_electrons_eV": 2.01, "least_unscreened_plasma_energy_over_polarisations_eV": 1.65, "polarisation_of_plasmon_and_onset": "along a", "lowest_plasmon_eV": 10.07, "interband_onset_eV": null, "reflectance_percent": {"450 nm": 52, "550 nm": 49, "633 nm": 49, "650 nm": 49}, "permittivity_at_633_nm": {"ε1": 10, "ε2": 21}, "dip_in_reflectance": {"wavelength_nm": 410, "reflectance_percent": 47}, "interband_ε2": {"0.5 eV": 9.9, "0.75 eV": 9.5, "1 eV": 12, "1.25 eV": 13, "1.5 eV": 16, "2 eV": 21, "3 eV": 14, "5 eV": 4.9}, "colour_CIELAB": {"L*": 76, "a*": 0, "b*": -2, "C*": 2}, "sunlight_absorbed_by_an_opaque_piece_percent": 53, "daylight_through_a_10_nm_film_percent": 23, "width_of_hyperbolic_range_eV": 0.0, "absorption_of_a_small_sphere_in_water_um2_per_um3": {"400 to 700 nm": 13, "700 to 1350 nm": 3.6}, "mean_interband_ε2_from_800_to_2500_nm": 12}, "structure": {"cell": {"a": 4.879, "b": 7.833, "c": 8.323}, "sites": [["Ba", "2a", 0, 0, 0], ["Ba", "2b", 0, 0.5, 0.0842], ["Ag", "4d", 0, 0.2057, 0.3768], ["Ge", "4d", 0, 0.324, 0.7136]], "relaxed_in": "r²SCAN", "starting_structure": "a calculated one from the Open Quantum Materials Database"}, "ground_state": {"method": "r²SCAN", "program": "dft", "energy_above_hull_meV_per_atom": 33, "magnetic_order": "none"}, "notes_on_the_results": {"notes": ["The free electrons' plasma energy is 2.01 eV (2.2 along a, 1.7 along b and 2.1 along c). The plasmon is given for light polarised along a, where the crystal conducts best. That polarisation's ε₁ first rises through zero at 0.53 eV, but with an ε₂ of 13 that is too damped to count as a plasmon. The lowest zero that is sharp, or has little loss, is the plasmon at 10.07 eV.", "Up to 8 eV, the mean ε₂ of the transitions between bands has a local peak of 21 at 2.0 eV. For light polarised along a, the ε₂ of the transitions between bands is already over 1 at 0.3 eV, the lowest energy that is looked at, so no onset is given. A clear window, in which it stays under 1 just above the plasmon, is looked for only where the plasmon lies under 5 eV.", "At 633 nm, by axis, ε is 5.9 + 21i along a, 12 + 15i along b and 12 + 27i along c. Depending on the polarisation, it reflects 51% along a, 44% along b and 54% along c, a contrast of 11 points by the unrounded values.", "The absorption of a small sphere of it in water has no strong, clear peak between 0.5 and 5 eV, but rises to 103 μm² per μm³ by 5 eV. The sphere's plasmon needs ε₁ near −3.5 and a small ε₂.", "From 2.70 eV to 3.27 eV, ε₁ is negative for one polarisation and positive for another, and that is the widest of several such stretches. But to count as hyperbolic it has to be larger in size than ε₂ in both, and no such range is 0.05 eV wide. Within that stretch it comes nearest at 2.94 eV, where ε is −0.30 + 13i along a, 2.5 + 15i along b and −2.4 + 14i along c."]}, "run_times": {"this_property": ["r²SCAN single point with independent-particle optics (6 atoms, 360 k-points, 55 empty bands, k·p interpolation between the k-points): 29 min on 4 vCPUs (AMD EPYC)."]}}